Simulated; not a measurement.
{"formula": "CoPdSb", "space_group": "P4/nmm", "property": "plasma frequency and Fermi velocity", "method": {"name": "r²SCAN", "program": "The DFT code and BoltzTraP2 26.3.1", "known_error": "In our tests on 28 metals, its plasma frequencies missed the measured ones by 13% in the median and were mostly too high, most of all in the magnets Fe and FeSn, at 1.7 and 2.6 times the measured."}, "notes": ["BoltzTraP2 interpolated the bands from 495 irreducible k-points. The sums over the Fermi surface are at 300 K, without spin–orbit coupling. The plasma frequency is Drude's, unscreened. All electrons are taken to have one mean free path λ, which isn't calculated. Correlations that make electrons heavier are left out.", "The remaining notes are on the crystal's structure and ground state.", "r²SCAN puts the magnetic metals Cr, Fe and Co too low in energy beside many of their compounds, so one that has been made can seem unstable, most of all where that element is among its competing phases."], "values": {"plasma_frequency_eV": 3.07, "rms_fermi_velocity_1e5_m_per_s": 5.02, "resistivity_times_mean_free_path_1e-16_ohm_m2": 27.3, "lowest_plasma_frequency_eV": 2.34, "highest_plasma_frequency_eV": 3.37, "resistivity_times_mean_free_path_along_best_axis_1e-16_ohm_m2": 23.6, "resistivity_times_mean_free_path_along_worst_axis_1e-16_ohm_m2": 39.3}, "structure": {"origin_choice": 2, "cell": {"a": 3.894, "c": 6.322}, "sites": [["Co", "2a", 0.75, 0.25, 0], ["Pd", "2c", 0.25, 0.25, 0.3354], ["Sb", "2c", 0.25, 0.25, 0.7537]], "relaxed_in": "r²SCAN", "starting_structure": "a calculated one from the Alexandria database"}, "ground_state": {"method": "r²SCAN", "program": "dft", "energy_above_hull_meV_per_atom": 183, "magnetic_order": "none"}, "notes_on_the_results": {"notes": ["The plasma frequency is 3.37 eV in the ab plane and 2.34 along c, with a root mean square of 3.07. On their own k-mesh, these sums have 0.23 states per eV and atom at the Fermi level.", "The resistivity times λ is 23.6 × 10⁻¹⁶ Ω m² in the ab plane and 39.3 along c, with a harmonic mean of 27.3."]}, "run_times": {"this_property": ["r²SCAN single point with band energies, 4 runs (6 atoms, 490 k-points): from 8 s (bands at 196 k-points) to 15 s (bands at 320 k-points) on 4 vCPUs (AMD EPYC), summing to 48 s.", "r²SCAN single point with band energies (6 atoms, 490 k-points, bands at 495 k-points): 7 s on 16 vCPUs (AMD EPYC).", "BoltzTraP2, band interpolation and Boltzmann transport, 3 runs (6 atoms, 7 bands): from 5 s (196 irreducible k-points) to 7 s (495 irreducible k-points) on 4 vCPUs (Intel Xeon), summing to 18 s.", "Together these used 6.3 vCPU-minutes."]}}